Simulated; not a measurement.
{"formula": "La6Ga2Ge", "space_group": "Immm", "property": "orbital make-up of the electronic states", "method": {"name": "r²SCAN, with Löwdin's projections of the states", "program": "our DFT code", "known_error": "In our tests on 61 crystals, our DFT code and VASP agreed within 0.05 eV on a centre and 1 point on a share nine times in ten, but another choice of orbitals often changes a share by 10 to 60% of itself, and typically moves a centre by 0.1 eV, or by 0.3 for an early metal's d and 0.7 for a metal's p."}, "notes": ["Our DFT code projects the states on free atoms' orbitals, made orthogonal by Löwdin's method, and our own script averages over energy, so counts and shares are approximate.", "A shell's centre is the mean energy of the middle 80% of its filled states, over all its element's atoms, and its marks are the means around their 10% and 90% points. Its count includes its share of the bonds, so a formally empty shell has one too.", "Energies are from the Fermi level, and states are counted down to −12 eV, or −17 for La 5d, Ga 4s, Ga 4p, Ge 4s and Ge 4p. A shell may have gaps between its marks, so its centre is a mean and needn't be a level. Weight in a distant band can pull a mark far out, and the centre too.", "Densities of states are of both spins, and are converged to about 5%, except beside narrow peaks and in dips. Those at the Fermi level are averaged over about 0.1 eV, so beside a steep edge they take in its tail.", "The rest of the states lies in shells that aren't named, such as most elements' outer s, or in no orbital, as between the atoms. Most metals' empty p shells aren't projected on, so their neighbours' counts and shares take in part of that weight.", "The d shell of La is wide enough to take in part of the neighbours' states, so its weight in the filled states and at the Fermi level can be too high.", "The f shell of La is empty in the free atom, so its count is mixed in from other states, and its weight in the filled states and at the Fermi level depends much on the projection."], "caution": "The crystal's structure or ground state is in some doubt; see the notes after the results.", "structure": {"cell": {"a": 10.02, "b": 10.422, "c": 10.733}, "sites": [["La", "8l", 0, 0.3051, 0.2454], ["La", "8m", 0.2109, 0, 0.1692], ["La", "8n", 0.2645, 0.3281, 0], ["Ga", "4g", 0, 0.133, 0], ["Ga", "4i", 0, 0, 0.3808], ["Ge", "2b", 0, 0.5, 0.5], ["Ge", "2d", 0.5, 0, 0.5]], "relaxed_in": "r²SCAN", "starting_structure": "a calculated one from the Alexandria database"}, "values": {"filled_shells": {"La 5d": {"electrons_per_atom": 2.1, "centre_eV": -1.22, "lower_mark_eV": -4.2, "upper_mark_eV": -0.2}, "La 4f": {"electrons_per_atom": 0.1, "centre_eV": -0.84, "lower_mark_eV": -2.8, "upper_mark_eV": -0.1}, "Ga 4s": {"electrons_per_atom": 1.1, "centre_eV": -5.76, "lower_mark_eV": -6.8, "upper_mark_eV": -3.9}, "Ga 4p": {"electrons_per_atom": 2.1, "centre_eV": -1.23, "lower_mark_eV": -3.6, "upper_mark_eV": -0.3}, "Ge 4s": {"electrons_per_atom": 1.4, "centre_eV": -7.93, "lower_mark_eV": -8.1, "upper_mark_eV": -7.2}, "Ge 4p": {"electrons_per_atom": 3.0, "centre_eV": -1.83, "lower_mark_eV": -2.5, "upper_mark_eV": -0.7}}, "states_at_the_fermi_level_per_eV_per_atom": 0.87, "mean_states_per_eV_per_atom_in_ranges_from_the_fermi_level": {"−1.5 to 0 eV": 1.03, "−0.3 to 0 eV": 0.99, "0 to 0.3 eV": 0.87, "0 to 1.5 eV": 1.3}, "shares_at_the_fermi_level_percent": {"La 5d": 73, "Ga 4p": 8, "La 4f": 7, "Ge 4p": 2, "the rest": 9}, "states_at_the_fermi_level_per_eV_per_atom_of_its_element": {"La 5d": 0.96, "La 4f": 0.086, "Ga 4s": 0.01, "Ga 4p": 0.32, "Ge 4s": 0.021, "Ge 4p": 0.17}}, "ground_state": {"method": "r²SCAN", "program": "our DFT code", "energy_above_hull_meV_per_atom": 88, "magnetic_order": "ferromagnetic", "kind_of_order_is_decided_in_this_method": false}, "notes_on_the_results": {"notes": ["Within 1.5 eV of the Fermi level the density of states, per eV and atom and averaged over about 0.1 eV, is highest (1.95) at the upper end of that range. Within 1.5 eV of the Fermi level it is lowest (0.82) at −1.20 eV.", "The remaining notes are on the crystal's structure and ground state.", "The magnetic order is undecided, since the lowest states are too close to rank with confidence. DFT often gives a metal weak moments that the real one lacks, so this one's may not be real."]}, "run_times": {"this_property": ["Our DFT code, r²SCAN single point with density of states (18 atoms, 5×5×5 k-mesh, 9×9×9 k-mesh for the density of states, spin-polarised): 6.2 min on 16 vCPUs (Intel Xeon)."]}}